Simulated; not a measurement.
{"formula": "Na3HBrCl", "space_group": "P2_1/m", "property": "electric field gradients and quadrupole couplings", "method": {"name": "r²SCAN+rVV10", "program": "dft", "known_error": "In our tests on 74 crystals, 83 quadrupole couplings of various elements lay typically 10% from the measured ones, and within 25% four times in five, though small ones can be far off."}, "notes": ["The gradients are for atoms at rest. Vzz is the tensor's principal value of largest size. A coupling is the size of eQVzz/h, for the isotope's tabulated quadrupole moment Q (Stone, IAEA, INDC(NDS)-0833, 2021). A site's number counts its element's sites in the structure's order.", "Our tests had no ²H.", "The remaining notes are on the crystal's structure and ground state.", "The gap in r²SCAN+rVV10 is typically 20 to 30% too narrow, by our tests."], "caution": "Some of these results are doubtful; see the notes after them.", "values": {"sites": {"Na1": {"Vzz_1e21_V_per_m2": 0.71, "asymmetry": 0.22, "isotope": "23Na", "quadrupole_coupling_size_MHz": 1.78, "highest_NQR_line_MHz": 0.899}, "Na2": {"Vzz_1e21_V_per_m2": -2.11, "asymmetry": 0.91, "isotope": "23Na", "quadrupole_coupling_size_MHz": 5.31, "highest_NQR_line_MHz": 3.0}, "Na3": {"Vzz_1e21_V_per_m2": -1.06, "asymmetry": 0.09, "isotope": "23Na", "quadrupole_coupling_size_MHz": 2.67, "highest_NQR_line_MHz": 1.34}, "H": {"Vzz_1e21_V_per_m2": -0.146, "asymmetry": 0.85, "isotope": "2H", "quadrupole_coupling_size_MHz": 0.01, "highest_NQR_line_MHz": 0.01}, "Br": {"Vzz_1e21_V_per_m2": -1.4, "asymmetry": 0.99, "isotope": "79Br", "quadrupole_coupling_size_MHz": 10.4, "highest_NQR_line_MHz": 6.01}, "Cl": {"Vzz_1e21_V_per_m2": -0.58, "asymmetry": 0.05, "Vzz_axis": "at 37° to its shortest bond (to Na)", "isotope": "35Cl", "quadrupole_coupling_size_MHz": 1.15, "highest_NQR_line_MHz": 0.573}}}, "structure": {"cell": {"a": 8.096, "b": 4.062, "c": 8.862, "beta": 97.19}, "sites": [["Na", "2e", 0.0929, 0.25, 0.3555], ["Na", "2e", 0.3504, 0.25, 0.9735], ["Na", "2e", 0.6176, 0.25, 0.3403], ["H", "2e", 0.6141, 0.25, 0.0951], ["Br", "2e", 0.6579, 0.25, 0.6811], ["Cl", "2e", 0.1377, 0.25, 0.6639]], "relaxed_in": "r²SCAN+rVV10", "starting_structure": "a calculated one from the Alexandria database"}, "ground_state": {"method": "r²SCAN+rVV10", "program": "dft", "energy_above_hull_meV_per_atom": 95, "magnetic_order": "none"}, "notes_on_the_results": {"notes": ["By Löwdin's projections, Cl's p orbital along the axis of Vzz holds 1.93 electrons, and the two across it 1.93 each on average. These counts move charge from anions to cations, so they compare only between sites with like neighbours, and to about 0.03 electron. In our tests an imbalance of under 0.2 electron followed the gradient poorly.", "Where the asymmetry is near 1, Vzz's sign and axis say little."]}, "run_times": {"this_property": ["r²SCAN+rVV10 single point with electric field gradients (12 atoms, 140 k-points): 4 s on 16 vCPUs (AMD EPYC).", "r²SCAN+rVV10 single point (12 atoms, 140 k-points): 5 s on 16 vCPUs (AMD EPYC).", "Together these used 2.4 vCPU-minutes."]}}